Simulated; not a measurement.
{"property": "capture of carriers at a defect's level", "host": "diamond", "formula": "C", "space_group": "Fd-3m", "defect": "Si on a site of C next to an interstitial H", "symbol": "Si_C–H_i", "level": "(+1/0)", "series": ["Capture at the levels of Si_C–H_i in diamond", "Capture at the (+1/0) level of Si_C in diamond, alone and with a neighbouring defect", "Capture at the (+1/0) level of H_i in diamond, alone and with a neighbouring defect"], "method": "Every value is calculated by DFT, and not measured, in our plane-wave PAW DFT code. Each is under its method's name: the screened hybrid HSE06; DD-r²SCAN, which is r²SCAN with a share of 1/ε∞ = 0.173 of unscreened exact exchange; the middle-range hybrid HISS; or plain r²SCAN, whose gap is too narrow. The cell has 216 sites, on r²SCAN's lattice, with a shifted 2×2×2 k-mesh and smooth cutoffs centred on 480 eV (HSE06 and HISS) and 510 eV (DD-r²SCAN and r²SCAN). Each charge's start came from a search of many sites, shapes and spins in r²SCAN and HSE06, on an earlier build. HSE06 relaxed those starts. To find two states that a downhill path joins, one charge's structure is then given the other charge and relaxed. Each method relaxed both states at those spins, and followed each along the line through the minima, with closed shells kept unpolarised. Lower electronic states were searched for at both minima's structures, and not at the other points. The points take a looser SCF tolerance than the default, which moved a test's energy by under 0.2 meV. Where the carrier leaves its orbital on the defect, the difference of the two curves is extended as a straight line. Levels have Kumagai and Oba's correction (Phys. Rev. B 89, 195205), and count from that method's own band edges. Cross-sections follow Alkauskas, Yan and Van de Walle (Phys. Rev. B 90, 075202), on each method's anharmonic curves. All take HSE06's electron–phonon coupling with the bands within 26 meV of the edge, uncorrected for the cell's charge, and a point charge's Sommerfeld factor at HSE06's harmonic mean mass. That analysis is by our own code. There is no spin–orbit coupling, dispersion term, vibrational entropy or narrowing of the gap by vibrations.", "lab_check": {"result": "This kind missed most of the marks that were set before it was compared with measurements. Only its levels passed. The figures are HSE06's, mostly for Si, Ge and GaN, and no gate oxide or silicon nitride was checked.", "levels": "Passed in HSE06 and DD-r²SCAN, and missed in the other two. 55 of 57 were found, and missed by 0.13 eV on average (10% of the gap), and by up to 0.67. DD-r²SCAN's missed by 0.13, HISS's by 0.18 and r²SCAN's by 0.28. Differences within a host missed by 0.14 eV, which is 90% of their mean size, though those over 0.2 eV had the right sign in 93% of pairs. The only three in oxides (Ga₂O₃ and ZnO) were all about 0.4 eV too shallow (34 to 71% of their depth). HSE06's gaps of GaN and AlN are 8% too narrow, and the other hybrids' 5 to 16% too wide. Oxides' gaps may be further off.", "relaxation_energies": "Missed. 20 were too large by 0.17 eV on average (53% of the measured mean), as an offset and not a factor, and the other hybrids' were larger still. In GaN about 0.07 eV of that comes from how the measured ones are defined. Changes within a host were good to 28%, and those over 0.1 eV had the right sign in 96% of pairs. Ten phonon energies were 37% too low, largely as they leave out the ions beyond the cell.", "light": "Missed. All 16 energies were too low, by 0.45 eV on average (17%; DD-r²SCAN's missed by 12% and HISS's by 11%) and by up to 1.3 in ZnO, though changes over 0.2 eV within a host all had the right sign. Ten widths in GaN were within 11% on average, but their order was unreliable.", "cross_sections": "Missed badly. 30 of 44 got a value. The 16 that release under three times their relaxation energy were off by a median factor of 10, and by up to 10⁵. The other 14 were off by a median factor of about 6,000, and by up to 10¹⁰ or more, nearly all too low, as were all 7 at attractive centres.", "barriers": "Missed. The cross-sections' own had a value for only 11, which missed by 0.02 eV on average, or as much as their size. Of the 16 classical barriers on the curves, 8 were under 0.1 eV, and the rest were 0.12 to 2.3 eV. So a high barrier or a small cross-section here doesn't show that the real capture is slow."}, "known_error": "A random sample, of 69 levels of 25 defects, was repeated in HSE06 in a cell about twice as large, at one k-point. In gaps over 2 eV the levels moved by 0.3% of the gap on average, the relaxation energies by 1.5% of their mean and the barriers by 5% of theirs. In narrower gaps those were 1.3%, 7% and 27%, the last mostly in a few cases. Cross-sections typically moved under twofold, but at worst by over 10⁵ (in Ge). By the later, fuller set of those repeats, about one in nine distances between the minima, and one in seven Huang–Rhys factors, moved by 10% or more. Searching 26 crossings in all coordinates changed their barriers by about 20% of their mean, and lowered 5 by over 0.1 eV. In a small cell, VASP's HSE06 repeated 172 sums of the two relaxation energies to 0.3% of their mean in the wider gaps, and to 0.5% in the narrower. In one more it ended in another electronic state, and was 55% higher. A barrier that rests on an extended curve is rough. Searching 61 defects again, with three times the random moves, found a lower state at 7 of their 183 stable charges (4%).", "definitions": "Q is the mass-weighted distance along the straight line from the higher charge's minimum (x = 0) to the lower's (x = 1). A charge's relaxation energy is its energy at the other's structure above its own minimum. Its phonon energy is from the cell's curvature along Q about that minimum, and its Huang–Rhys factor counts the phonons in its relaxation. A barrier on the curves is the least classical energy at which the two states meet, with the carrier at its band's edge. Tunnelling or a crossing off the line can make a real activation energy far lower, and a repulsive centre's field adds to it. Marcus's is (released − λ)²/4λ, for the mean relaxation energy λ, where the two are within twofold. A capture is inverted if it releases more than the final charge's relaxation energy. Light's energies are vertical ones, between the level and that band's edge. They're given where they lie in the gap and both charges keep the carrier on the defect, and don't show that it glows. A width is at half height, for a Gaussian. It takes one vibration along the line for all those in the cell, and so is narrower than they would give wherever soft and stiff ones both take part. A cross-section is for direct capture by many phonons alone, into one final structure, and is the coefficient over √(3kT/m), with the density-of-states mass. It leaves out capture through excited or hydrogen-like states, other vibrations, Auger capture and light, so a real one can be far larger. The carrier is taken to be in its band, though many oxides trap holes by themselves. A host's atom between the sites, with an empty site beside it, has sometimes just swung aside by about 1 Å, with its bonds whole. A small v is a vacancy.", "notes_with_values_in_HSE06_unless_they_name_another_method": ["Some of these results are doubtful; see the notes after them."], "band_gap_eV": {"HSE06": 5.3, "DD-r²SCAN": 5.59, "HISS": 6.02, "r²SCAN": 4.36}, "level_above_valence_band_eV": {"HSE06": 1.98, "DD-r²SCAN": 1.91, "HISS": 2.21, "r²SCAN": 1.31}, "distance_between_the_minima_u½Å": {"HSE06": 2.53, "DD-r²SCAN": 2.52, "HISS": 2.54, "r²SCAN": 2.51}, "longest_move_of_an_atom_Å": {"HSE06": 1.18, "DD-r²SCAN": 1.18, "HISS": 1.17, "r²SCAN": 1.19}, "states": [{"charge": 1, "net_spin_μB": 0, "structure_in_HSE06": "One Si lies on a 4-fold site of C, with 1 H at 1.46 Å and 4 C at 1.69 to 1.92 Å. One H lies between the sites, with 1 C at 1.12 Å. Those two atoms are 1.46 Å apart.", "relaxation_energy_eV": {"HSE06": 0.71, "DD-r²SCAN": 0.6, "HISS": 0.7, "r²SCAN": 0.52}, "phonon_energy_meV": {"HSE06": 138, "DD-r²SCAN": 139, "HISS": 145, "r²SCAN": 134}, "Huang_Rhys_factor": {"HSE06": 5.2, "DD-r²SCAN": 4.3, "HISS": 4.9, "r²SCAN": 3.9}}, {"charge": 0, "net_spin_μB": 1, "structure_in_HSE06": "One Si lies on a 4-fold site of C, with 4 C at 1.70 to 1.73 Å and 1 H at 2.02 Å. One H lies between the sites, with 2 C at 1.13 to 1.14 Å. Those two atoms are 2.02 Å apart. Of the host's other atoms, these have drawn apart: C–C from 1.54 to 2.27 Å.", "relaxation_energy_eV": {"HSE06": 2.08, "DD-r²SCAN": 2.28, "HISS": 2.52, "r²SCAN": 2.04}, "phonon_energy_meV": {"HSE06": 131, "DD-r²SCAN": 133, "HISS": 134, "r²SCAN": 132}, "Huang_Rhys_factor": {"HSE06": 16.0, "DD-r²SCAN": 17.0, "HISS": 19.0, "r²SCAN": 15.0}}], "electron_capture": {"reaction": "Si_C–H_i(+1) + e⁻ → Si_C–H_i(0)", "centre": "attractive", "energy_released_eV": {"HSE06": 3.32, "DD-r²SCAN": 3.68, "HISS": 3.81, "r²SCAN": 3.05}, "barrier_on_the_curves_eV": {"HSE06": "not found, as the level stops moving", "DD-r²SCAN": "not found, as the level stops moving", "HISS": "not found, as the level stops moving", "r²SCAN": "not found, as the level stops moving"}, "emitted_light_eV": {"HSE06": 1.24, "DD-r²SCAN": 1.39, "HISS": 1.29, "r²SCAN": 1.01}, "absorbed_light_that_frees_the_carrier_eV": {"HSE06": 4.03, "DD-r²SCAN": 4.28, "HISS": 4.52, "r²SCAN": 3.57}, "no_cross_section": "The curves give none."}, "hole_capture": {"reaction": "Si_C–H_i(0) + h⁺ → Si_C–H_i(+1)", "centre": "neutral", "energy_released_eV": {"HSE06": 1.98, "DD-r²SCAN": 1.91, "HISS": 2.21, "r²SCAN": 1.31}, "barrier_on_the_curves_eV": {"HSE06": "not found, as the level stops moving", "DD-r²SCAN": "not found, as the level stops moving", "HISS": "not found, as the level stops moving", "r²SCAN": "not found, as the level stops moving"}, "emitted_light_eV": {"HSE06": 1.27, "DD-r²SCAN": 1.3, "HISS": 1.5, "r²SCAN": 0.79}, "its_width_at_0_K_eV": {"HSE06": 0.18, "DD-r²SCAN": 0.18, "HISS": 0.19, "r²SCAN": 0.16}, "absorbed_light_that_frees_the_carrier_eV": {"HSE06": 4.06, "DD-r²SCAN": 4.19, "HISS": 4.73, "r²SCAN": 3.35}, "no_cross_section": "The curves give none."}, "agreement_between_methods": {"the_level_lies": {"in the gap's lower half": "HSE06, DD-r²SCAN, HISS and r²SCAN"}, "the_electron's_capture_is": {"inverted": "HSE06, DD-r²SCAN, HISS and r²SCAN"}, "the_hole's_capture_is": {"inverted": "HSE06, DD-r²SCAN, HISS and r²SCAN"}, "range_of_λ_among_the_hybrids_as_percent_of_its_mean": 14}, "atoms_in_HSE06": {"orbital_that_takes_the_carrier": "By Löwdin's projections at x = 0.5 and one k-point, which can make like atoms differ, it has 49% on C6 (mostly p) and 19% on C1 (mostly p), and 4% on the half of the atoms that is furthest from the defect.", "bonds_and_near_distances_that_change_most_Å_from_+1_to_0": ["C6–C1 1.533 → 2.267", "C6–H1 1.764 → 1.136", "Si1–H1 1.456 → 2.022", "C1–Si1 1.921 → 1.698", "C9–C1 1.549 → 1.449", "C5–C1 1.534 → 1.449"], "columns": "atom | place at x = 0, in Å from the defect's middle | move to x = 1, in Å | moments at x = 0 and 1, in μB", "nearest_atoms": ["H1 | -0.14 -0.70 0.14 | -1.15 -0.11 0.26 | 0.00 0.05", "Si1 | 0.14 0.70 -0.14 | -0.03 -0.12 0.08 | 0.00 0.03", "C1 | -0.92 -0.51 0.92 | 0.21 0.27 0.27 | 0.00 0.28", "C2 | -0.97 1.55 -1.09 | 0.03 -0.04 0.03 | 0.00 0.00", "C3 | 1.08 1.55 0.97 | 0.01 0.01 -0.04 | 0.00 0.01", "C4 | 1.07 -0.45 -1.07 | -0.02 -0.02 0.01 | 0.00 0.00", "C5 | 0.06 -1.31 1.78 | 0.05 0.06 0.04 | 0.00 0.02", "C6 | -1.78 -1.31 -0.07 | -0.14 -0.14 -0.23 | 0.00 0.31", "C7 | 0.97 -2.16 0.83 | -0.01 0.03 0.00 | 0.00 0.01", "C8 | -0.83 -2.16 -0.97 | -0.02 -0.03 -0.06 | 0.00 0.02", "C9 | -1.72 0.56 1.72 | 0.00 0.03 0.10 | 0.00 0.02"]}, "curves_in_HSE06": {"columns": "x | Q in u½Å | the cell's energy in eV above its own minimum, of Si_C–H_i(+1) | of Si_C–H_i(0). Brackets mark a point that the curve leaves out, as one charge's electrons are changing their state there or before it, and a dash one that wasn't obtained.", "points": ["-0.39 | -0.99 | 2.636 | (4.275)", "-0.29 | -0.74 | 1.415 | (3.165)", "-0.19 | -0.49 | 0.607 | 2.485", "-0.10 | -0.25 | 0.153 | 2.144", "0.00 | 0.00 | 0.000 | 2.080", "0.10 | 0.25 | 0.148 | 2.288", "0.20 | 0.51 | 0.546 | 2.680", "0.30 | 0.76 | 1.067 | 3.014", "0.40 | 1.01 | 1.514 | 3.028", "0.50 | 1.26 | 1.699 | 2.670", "0.60 | 1.52 | 1.565 | 2.019", "0.70 | 1.77 | 1.223 | 1.252", "0.80 | 2.02 | 0.873 | 0.577", "0.90 | 2.28 | 0.679 | 0.143", "1.00 | 2.53 | 0.713 | 0.000", "1.10 | 2.78 | 0.969 | 0.127", "1.22 | 3.07 | 1.527 | 0.575", "1.35 | 3.40 | 2.400 | 1.375", "1.49 | 3.76 | 3.640 | 2.575"]}, "host_crystal": {"primitive_cell_Å": ["0.0000 1.7799 -1.7799", "-1.7799 -1.7799 0.0000", "0.0000 1.7799 1.7799"], "supercell_matrix": [[-3, 0, 3], [-3, 0, -3], [-3, -6, -3]], "nearest_image_Å": 10.7, "means_over_directions_in_r²SCAN": {"optical_permittivity": 5.78, "static_permittivity": 5.78}, "masses_of_one_band_and_valley_in_HSE06": {"electron": {"density_of_states": 0.48, "harmonic_mean": 0.37}, "hole": {"density_of_states": 0.61, "harmonic_mean": 0.33}}}, "notes_on_the_results": {"notes_with_values_in_HSE06_unless_they_name_another_method": ["This Si_C–H_i(+1) lies 0.05 eV above the lowest that was found at that charge. The level between the two charges' lowest states is at 2.03 eV from the valence band's edge.", "In the search for starts this pair at 0 lay above its separated parts at every Fermi level, so there it isn't bound, and would last only while they can't move.", "In HSE06, DD-r²SCAN, HISS and r²SCAN the level stops moving along the line before it reaches the conduction band. An excited state, which an extended curve may follow, or other motions could still take it there, so this doesn't show that electrons are captured slowly.", "In HSE06, DD-r²SCAN, HISS and r²SCAN the level stops moving along the line before it reaches the valence band. An excited state, which an extended curve may follow, or other motions could still take it there, so this doesn't show that holes are captured slowly.", "In HSE06, DD-r²SCAN, HISS and r²SCAN the carrier moves to other atoms on the way to the conduction band, and the curves follow it. Its first orbital might still reach the band.", "In HSE06, DD-r²SCAN, HISS and r²SCAN a curve has a hump between the minima, so the straight line is a poor path, and its barriers, phonon energies and cross-sections may be far off."]}, "run_times": ["HSE06 relaxation and search for lower electronic states in our DFT code, 3 runs (217 atoms): 27 to 48 s each on one H100.", "HSE06 in our DFT code: both charges' relaxations, the points of both curves, and the searches for lower electronic states (217 atoms): 306 s on one H100.", "HSE06 relaxation of the perfect supercell, and band edges in the primitive cell, in our DFT code (216 atoms): 11 s on one H200.", "HSE06 electron–phonon couplings with the band edges in our DFT code (217 atoms): 107 s on one H100.", "DD-r²SCAN in our DFT code: both charges' relaxations, the points of both curves, and the searches for lower electronic states (217 atoms): 370 s on one H100.", "DD-r²SCAN relaxation of the perfect supercell, and band edges in the primitive cell, in our DFT code (216 atoms): 16 s on one H200.", "HISS in our DFT code: both charges' relaxations, the points of both curves, and the searches for lower electronic states (217 atoms): 425 s on one H100.", "HISS relaxation of the perfect supercell, and band edges in the primitive cell, in our DFT code (216 atoms): 32 s on one H200.", "r²SCAN in our DFT code: both charges' relaxations, the points of both curves, and the searches for lower electronic states (217 atoms): 2,000 s on 32 vCPUs (AMD EPYC 9755).", "r²SCAN relaxation of the perfect supercell, and band edges in the primitive cell, in our DFT code (216 atoms): 22 s on 32 vCPUs (AMD EPYC)."]}